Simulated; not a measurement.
{"formula": "SrAuF4", "space_group": "I4/mcm", "property": "Mössbauer parameters", "of": {"nucleus": "197Au"}, "method": {"name": "r²SCAN", "program": "dft", "known_error": "Those of linear gold(I) were 11 to 38% too small, and those of square-planar gold(III) up to 1.9 mm/s off, most of all where the measured one is near zero. These runs use the DFT code's usual PAW data, as the ground state did."}, "notes": ["The hyperfine field rests on the calculated magnetic order, leaves out its orbital and dipolar parts, which can be as large, and isn't given as a value. It has hardly been tested at this nucleus, and may be several times off.", "Spin–orbit coupling is left out, which can move the gradients at and beside Au. In our tests it moved some heavy elements' by next to nothing, and Bi's in Bi₂Se₃ by over half.", "The gradients are those of the magnetic state, whose order, uneven filling of the orbitals or slight distortion can give a site a gradient or an asymmetry that the structure's symmetry forbids.", "The line was fitted to shifts from −1.47 to +2.45 mm/s, so one outside that range may be further off.", "The remaining notes are on the crystal's structure and ground state.", "With spin–orbit coupling a gap in r²SCAN is usually too narrow, so it needn't be nearer the real one than the gap without.", "r²SCAN can choose the wrong magnetic order, or give one to a crystal that really has none."], "caution": "The crystal's structure or ground state is in some doubt; see the notes after the results.", "structure": {"cell": {"a": 5.825, "c": 11.212}, "sites": [["Sr", "4a", 0, 0, 0.25], ["Au", "4d", 0, 0.5, 0], ["F", "16l", 0.181, 0.681, 0.1336]], "relaxed_in": "r²SCAN", "starting_structure": "a calculated one from the Alexandria database"}, "values": {"sites": {"Au": {"isomer_shift_mm_per_s": null, "quadrupole_splitting_mm_per_s": -0.26, "Vzz_1e21_V_per_m2": -2.41, "asymmetry": 0.48, "Vzz_axis": "at right angles to c", "contact_hyperfine_field_T": null}}}, "ground_state": {"method": "r²SCAN", "program": "dft", "energy_above_hull_meV_per_atom": 56, "magnetic_order": "antiferromagnetic"}, "notes_on_the_results": {"notes": ["The parameters are for atoms at rest. Velocities are for the γ ray of 77.3 keV. The splitting has the sign of eQVzz, for the ground level's tabulated quadrupole moment Q of +547 mb (Stone, IAEA, INDC(NDS)-0833, 2021).", "At Au the isomer shift comes out as −4.60 mm/s.", "At Au the calculation gives a contact hyperfine field of size 177.7 T.", "By Löwdin's projections in the DFT code, Au's d orbitals hold 9.23 electrons, and dxy + dx²−y² − (dxz + dyz)/2 − dz² is −0.55, with z along the axis of Vzz. These counts move charge from anions to cations, so they compare only between sites with like neighbours, and to about 0.03 electron. A positive imbalance makes Vzz more positive, but uneven p orbitals, which aren't counted, often outweigh it.", "The isomer shift is against a source in Pt, from the density at the nucleus by a straight line that is fitted to the measured shifts of 12 sites. It misses those by nearly a fifth of their range, so the shift isn't given as a value.", "The remaining notes are on the crystal's structure and ground state.", "Without a U, the gap in r²SCAN of a compound with moments on an open d shell can be several times too narrow."]}, "run_times": {"this_property": ["r²SCAN single point with electric field gradients (24 atoms, 100 k-points, spin-polarised): 91 s on 4 vCPUs (Intel Xeon).", "r²SCAN single point (24 atoms, 100 k-points, spin-polarised): 32 s on 16 vCPUs (AMD EPYC).", "Together these used 15 vCPU-minutes."]}}